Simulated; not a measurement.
{"property": "adsorption energy", "adsorbate": "TaCl5", "adsorbate_name": "tantalum pentachloride", "adsorbate_formula": "Cl5Ta", "surface": "bare cubic TaN(100), distorted", "series": ["Adsorption of compounds of Ta on bare cubic TaN(100), distorted, changing the ligands", "Adsorption of the compounds MCl5 on bare cubic TaN(100), distorted, changing the central atom M"], "definition": "The energy of the slab with one adsorbate, less those of the relaxed clean slab and the free adsorbate, so that a negative one means binding. It has no zero-point, thermal or spin–orbit term.", "method": "Plane-wave PAW DFT, with a dipole correction and Gaussian smearing of 0.2 eV, extrapolated to none. r²SCAN+rVV10 relaxed the slabs at a cutoff of 570 eV with a Γ-centred 3×3 mesh. rev-vdW-DF2 and vdW-DF2 each relaxed the lowest structure and its references again, with no search of its own (so a looser form may be lower in it) and with the slab scaled to its own lattice, at 510 eV (570 for vdW-DF2). The free adsorbate is in a box, at Γ with 0.01 eV of smearing. The DFT code's cutoffs are the middle of a smooth edge, and its single points have its search for lower electronic states. The slab's runs have no spin.", "slab": "The slab was cut from the bulk crystal, with 3 atomic layers. The lowest is held at the bulk's places. The best arrangements from annealing with the learned potential PET-MAD-S were at most 0.01 eV lower in DFT. Its cell has 48 Ta and 48 N, and one adsorbate on one side, which is 0.65 per nm².", "search": "The learned potential PET-MAD with D3 and another learned potential proposed poses from 208 starts and 48 further moves. DFT took a few steps in 6 trials, and went on to relax 3. The search was for the whole molecule, and didn't look for its reactions, whose products may lie much lower. Starts were put in contact, so a barrier may lie between the gas and a structure here.", "known_errors": "Against 5 measured energies of small molecules on RuO₂, IrO₂ and TiN, r²SCAN+rVV10 failed our check. It missed them by 0.47 eV on average (41% of their mean), mostly binding too strongly. The other methods' errors in the energies were 31% in rev-vdW-DF2, 17% in vdW-DF2 and 36% in RPBE. None of those adsorbates had Cl or Ta. Against the RPA on its own structures, on Cu, Ru, Mo and TiN, r²SCAN+rVV10 bound molecules more strongly by 0.42 eV on average (44%, in 38 cases), and atoms and radicals by 0.45 eV (12%, in 17). rev-vdW-DF2 did so by 21% and 13%. In 70 random cases, two searches that were at least as thorough as this one differed by over 0.05 eV in five (by up to 1.2 eV, or about 50%), and in a sixth only one of them found a minimum with the molecule whole. So a lower structure is missed in a few per cent or more. In 25 cases, 1.3 to 2 times the area moved the energy by 0.02 eV on average (1%), and 0.19 at most. On ten metallic faces two more held layers moved CO's and O's energies by 0.06 eV on average (2%), and by 0.13 at most. ", "notes": ["Real cubic TaN has vacancies. This perfect, thin slab distorts, which lifts one top N in four and lowers the energy by about 0.17 eV for each top Ta. That pattern is this cell's, not a measured one, and an adsorbate can change it.", "The energies here count from a higher, metastable form."], "adsorption_energy_eV": {"r²SCAN+rVV10": -5.77, "rev-vdW-DF2": -5.06, "vdW-DF2": -4.0}, "agreement": "The 3 functionals agree on the sign. They span 1.77 eV, or 31% of r²SCAN+rVV10's value.", "log10_of_the_desorption_rate_per_s": {"about": "Only an estimate, which takes the binding energy for the barrier. Its prefactor of 1e16 per second is assumed, and could be off by two or three powers of ten. Each 0.1 eV of error in the energy is about another, and r²SCAN+rVV10 mostly binds too strongly, so the true rate is probably higher, and may lie outside the range. A reaction may come first.", "150 °C": {"r²SCAN+rVV10": -53, "range_over_the_functionals": [-53, -32]}, "300 °C": {"r²SCAN+rVV10": -35, "range_over_the_functionals": [-35, -19]}}, "in_r²SCAN+rVV10": {"geometry": {"about": "A bond here is a distance within 0.4 Å of the sum of two covalent radii, or 0.3 Å with H.", "binding": "Its Ta is bonded to 1 N and 2 Ta of the surface; 4 of its Cl are each bonded to 1 Ta of the surface.", "bonds_to_the_surface": {"adsorbate Ta (which had bonds to 5 Cl) to surface Ta (which had 5 N among its neighbours)": {"ang": [2.83, 2.83], "bond_index_ICOBI": [0.65, 0.65]}, "adsorbate Cl (which had bonds to 1 Ta) to surface Ta (which had 5 N among its neighbours)": {"ang": [2.44, 2.44, 2.48, 2.48], "bond_index_ICOBI": [0.56, 0.56, 0.5, 0.5]}, "adsorbate Ta (which had bonds to 5 Cl) to surface N (which had bonds to 5 Ta)": {"ang": [2.22], "bond_index_ICOBI": [0.44]}}, "height_of_its_lowest_Ta_over_the_outermost_N_ang": 1.74, "its_most_changed_bonds_free_and_adsorbed_ang": {"Ta–Cl": [[2.267, 2.511], [2.319, 2.511], [2.267, 2.444], [2.267, 2.408]]}, "largest_move_in_the_slab_but_for_H_ang": {"N": 0.58}, "shortest_distance_to_its_periodic_images_ang": 8.86}, "parts_of_the_energy_eV": {"straining_the_slab": 1.55, "straining_the_adsorbate": 2.82, "joining_the_two_in_those_shapes": -10.14}, "rVV10's_term_within_the_whole_eV": -0.86, "bader_charges_e": {"net_on_the_adsorbate's_atoms": -1.26, "at_its_closest_bonds_before_and_after": {"adsorbate Cl (which had bonds to 1 Ta)": [-0.54, -0.61], "surface Ta (which had 5 N among its neighbours)": [1.82, 1.85], "adsorbate Ta (which had bonds to 5 Cl)": [2.56, 1.89], "surface N (which had bonds to 5 Ta)": [-1.67, -1.84]}}, "dipole_of_the_free_adsorbate_debye": 0.01, "work_function_clean_and_covered_eV": [3.35, 4.67], "d_band_centre_of_the_clean_site_from_the_fermi_level_eV": {"Ta": 0.56}, "vibrations": {"about": "Harmonic and unscaled. The slab is fixed but for atoms bonded to the adsorbate (unless 6.5 or more times as heavy as their partner), so some modes are partly the slab's. The zero-point change is with all of it fixed. The adsorbed list has only modes with over 12% of their kinetic energy on the adsorbate, so it may lack the Ta–N stretching against the surface, in which mostly the slab's lighter atom moves. Modes against the surface are rough, and those under 100 cm⁻¹ aren't listed.", "free_per_cm": [406, 405, 405, 365, 332, 188, 187, 167, 141, 141], "adsorbed_per_cm": [328, 312, 308, 295, 290, 251, 250, 246, 237, 180, 159, 154, 148, 146, 146, 138, 135, 132, 126, 121, 118, 117, 108, 104], "change_of_zero_point_energy_on_adsorption_eV": 0.04}, "other_relaxed_structures": [{"binding": "It is split into Cl3Ta (bonded to the surface's N and Ta) and 2 × Cl (bonded to the surface's Ta). Within the adsorbate 2 Ta–Cl bonds opened. Within the slab 1 Ta–N bond opened.", "energy_from_the_same_zero_eV": -5.5}], "structure": {"about": "In Å, from the slab's nearest atom, with z along the outward normal.", "cell_ang": [[12.409, 0.0, 0.0], [0.0, 12.409, 0.0], [0.0, 0.0, 26.0]], "adsorbate": ["Ta 0.44 0.00 2.18", "Cl -1.39 -1.70 2.38", "Cl 0.32 0.00 4.58", "Cl 2.15 1.72 2.48", "Cl -1.39 1.70 2.38", "Cl 2.15 -1.72 2.48"], "nearest_atoms_of_the_slab": ["N 0.00 0.00 0.00", "Ta 1.72 -1.44 0.10", "Ta 1.72 1.44 0.10", "Ta -1.41 -1.69 -0.10", "Ta -1.41 1.69 -0.10", "N 3.33 -3.13 -0.04", "N 3.33 3.13 -0.04", "N 0.25 -3.12 0.11", "N 0.25 3.12 0.11", "N -2.94 -3.19 0.06", "N -2.94 3.19 0.06", "N 3.41 0.00 -0.05", "N -2.97 0.00 -0.02", "Ta 4.97 -1.66 -0.13", "Ta 4.97 1.66 -0.13"]}}, "as_the_other_functionals_relaxed_it": {"rev-vdW-DF2": {"lattice_longer_by_percent": 0.4, "bond_from_its_Ta_to_Ta_ang": 2.89}, "vdW-DF2": {"lattice_longer_by_percent": 2.9, "bond_from_its_Ta_to_Ta_ang": 2.9}}, "orbital_levels_from_the_vacuum_eV": {"about": "An empty level within 1.2 eV of the vacuum is left out.", "r²SCAN+rVV10": {"free_adsorbate": {"highest_filled": -8.12, "lowest_empty": -4.33}}}, "runs_below": "They are those on the slab with its adsorbate, and any that ran out of memory. The references' had like inputs, and are left out with their warnings. The first steps were stopped after six on purpose, which the DFT code can call a failure.", "run_times": ["run in the DFT code that needed more memory, 12 runs: 126 to 391 s each on 8 vCPUs (AMD EPYC).", "relaxations with a learned potential, and not DFT (102 atoms): 20 s on one shared H100.", "search for poses with the learned potential PET-MAD-S 1.6.0 and D3 (102 atoms): 1,042 s on 16 vCPUs (AMD EPYC).", "r²SCAN+rVV10 first steps from several poses in the DFT code, 2 runs (102 atoms): 1,160 to 2,621 s each on 16 vCPUs (AMD EPYC).", "r²SCAN+rVV10 relaxation, 3 runs (102 atoms): 530 to 2,739 s each on 16 vCPUs (AMD EPYC, Intel Xeon).", "r²SCAN+rVV10 forces at displaced structures, for vibrations, in the DFT code (102 atoms): 11,904 s on 16 vCPUs (AMD EPYC).", "r²SCAN+rVV10 single point, 2 runs (102 atoms): 649 to 1,123 s each on 16 vCPUs (AMD EPYC).", "rev-vdW-DF2 relaxation (102 atoms): 605 s on 16 vCPUs (AMD EPYC).", "rev-vdW-DF2 single point (102 atoms): 189 s on 16 vCPUs (AMD EPYC).", "vdW-DF2 relaxation (102 atoms): 582 s on 16 vCPUs (AMD EPYC).", "vdW-DF2 single point (102 atoms): 210 s on 16 vCPUs (AMD EPYC)."]}